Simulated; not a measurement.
{"step": "SiH4* → SiH3* + H*", "covered_by": "C6H6*, 3 in the cell, or 1.8 a nm²", "abbreviations": {"C6H6": "benzene, C6H6"}, "face": "tetragonal MoSi₂(112)", "about": "Part of a network of reactions for the thermal atomic layer deposition of MoSi2 on itself. The slab was cut from the crystal at rev-vdW-DF2's lattice (a = 3.215, c = 7.867 Å), and is 8.3 Å thick, with its lowest 57% of atoms held and Si outermost. In rev-vdW-DF2 it had the lowest surface energy of 19 endings of 9 low-index faces that aren't polar, each in its smallest cell, at chemical potentials midway between those of the film's equilibria with its two neighbouring solids. In rev-vdW-DF2's tests of this slab with Cl, CO and an adatom, a finer k-mesh than the energies' moved an energy of adsorption by up to 0.02 eV (1.8%), a wider cell (where the site was the same) by 0.03 eV (2.3%), and more held layers by 0.09 eV (7.4%), where the percentages are of those energies' mean size. Its outer atoms shift off their symmetric places, in patterns that lie within 0.02 eV a cell of one another. The film is taken to be this form of the crystal, though it may grow in another, or be amorphous.", "method": "Plane-wave PAW DFT in our DFT code. rev-vdW-DF2 made the structures and vibrations, from starts that learned potentials proposed, and r²SCAN+rVV10, optB88-vdW and RPBE are single points on those structures. optB88-vdW is close kin to rev-vdW-DF2, so their agreement shows little. RPBE has no dispersion, so it binds large fragments too weakly, to the slab and to each other. A star marks what is adsorbed. Energies are electronic, with no zero-point energy unless they say so. PET-MAD ran with D3 dispersion. The slab is Mo32Si80, with its lowest 64 atoms held, in a cell of 1.65 nm² by 25 Å, with a dipole correction. Its k-mesh is 2×2 shifted for structures and 2×2 shifted for energies, which are extrapolated from a Gaussian smearing of 0.2 eV. Each energy had a search for lower electronic states. rev-vdW-DF2's also tested for a magnet, and the other methods have spin only where it found one. In a bond or a structure the slab's atoms are marked (s) and the layer's (l), and z is from the slab's highest atom under the layer alone. Atoms count as bonded within 1.22 times the sum of their covalent radii plus 0.1 Å, and hollows of different stacking aren't told apart. Wavenumbers are with the slab held still, so by the reduced mass the stretch of a bond to one of its atoms is too low, by up to about half where that atom is much the lighter. The layer is held still too, so the stretch of a heavy atom's bond to one of its light atoms can be several times too low. The layer's copies are spectators, and whatever the equation names is added to them. Every structure has that same count, which stay whole on the slab but are arranged anew, and its energy is taken against the layer alone, as its own search arranged it, which needn't be the lowest way. What is added can squeeze the spectators into the rest of a small cell, which can cost more than on a wide face at this coverage. Only a metal atom that is added, bare or in a complex, may bond to spectators, and not if one of its ligands is their like. Any other bond to one counts as another species, and so as another step. Whether such a layer would form, or last at a process's temperature, isn't tested here. Each reactant and product is at its lowest found, in a cell of its own with the whole layer. But SiH4* was sought by landing the free molecule, so a lower form may lie behind a barrier. A path may pass through such a form, and the values still count from the given one.", "the_layer_alone_in_rev-vdW-DF2": {"copies_by_their_bonds": {"C to 1 Si (×2)": 3}}, "search": "The learned potential PET-MAD began 18 scans and 40 guesses with the bonds half made, tried tops in 96 further arrangements of the spectators, and refined the lowest. DFT tried 3 of its lowest paths, and a lower one may exist. Moves between sites, of the spectators too, are taken to be faster than the step.", "known_errors": ["Against 15 barriers of small molecules on Ru, Rh, Ir and NiAl, derived from measurements (three are those of functionals that match molecular beams, one of them RPBE), the mean absolute error was 0.41 eV (46% of the mean size) in rev-vdW-DF2, 0.50 (55%) in r²SCAN+rVV10, 0.35 (39%) in optB88-vdW and 0.16 (18%) in RPBE. On average rev-vdW-DF2 put the 7 from the gas 0.56 eV (77%) too low, the 5 splittings on the surface 0.29 eV (31%) too low and the 3 recombinations 0.28 eV (22%) too high. In rev-vdW-DF2, 29 differences between them of over 0.2 eV (0.87 on average) were 58% off, and 86% had the right sign. So rev-vdW-DF2 missed our pass mark (0.2 eV and 25%, with differences under 50% off and 85% right in sign). RPBE met it. Trends between faces are barely tested. No measured case had a halogen, a precursor or a large ligand, or was on Mo or a silicide.", "That check is of clean faces. Among spectators only two values were checked, water's binding among O on Ru and CO's barrier to burning among O on Rh (with 0.44 of a layer, against the measured 0.5), and the mean absolute error was 0.18 eV (20% of the mean size) in rev-vdW-DF2, 0.33 (37%) in r²SCAN+rVV10, 0.18 (21%) in optB88-vdW and 0.27 (30%) in RPBE. These are too few for a pass.", "A lower arrangement may exist. A fragment that is no step's reactant has seldom had such a start.", "Of 161 random states and tops on covered faces, a search twice as long from another seed found one lower by over 0.1 eV for 29 (18%), by 1.12 eV at most, and only a higher one for 25. It found one for 1 of the 2 that had none.", "In 14 random cases with no spin in the narrower cells, VASP's r²SCAN+rVV10 gave the saddles' heights over their two ends within 0.008 eV of this program's on average (1.0% of their mean size), and 0.04 eV at worst."], "outcome": "The top is a saddle that was converged on DFT's forces, with a negative curvature along its mode. DFT relaxations from its two sides gave the structures before and after it. Those could stop at 0.05 eV/Å, so either may be a shelf and no true minimum.", "top_above_the_reactants_eV": {"covered": {"rev-vdW-DF2": 0.47, "r²SCAN+rVV10": 0.5, "optB88-vdW": 0.55, "RPBE": 0.54, "range": "0.08 eV, 16% of their mean size (0.08 eV without RPBE)"}, "clean": {"rev-vdW-DF2": 0.46, "r²SCAN+rVV10": 0.39, "optB88-vdW": 0.55, "RPBE": 0.6}}, "top_above_the_free_molecule_eV": {"covered": {"rev-vdW-DF2": 0.16, "r²SCAN+rVV10": 0.21, "optB88-vdW": 0.16, "RPBE": 0.69, "range": "0.53 eV, 174% of their mean size (0.05 eV without RPBE)", "signs": "agree"}, "clean": {"rev-vdW-DF2": 0.23, "r²SCAN+rVV10": 0.16, "optB88-vdW": 0.28, "RPBE": 0.7}}, "top_above_the_products_eV": {"covered": {"rev-vdW-DF2": 1.11, "r²SCAN+rVV10": 1.22, "optB88-vdW": 1.18, "RPBE": 1.15, "range": "0.11 eV, 9% of their mean size (0.11 eV without RPBE)"}, "clean": {"rev-vdW-DF2": 1.54, "r²SCAN+rVV10": 1.64, "optB88-vdW": 1.62, "RPBE": 1.69}}, "reaction_energy_eV": {"covered": {"rev-vdW-DF2": -0.65, "r²SCAN+rVV10": -0.72, "optB88-vdW": -0.63, "RPBE": -0.61, "range": "0.11 eV, 17% of their mean size (0.09 eV without RPBE)", "signs": "agree"}, "clean": {"rev-vdW-DF2": -1.08, "r²SCAN+rVV10": -1.25, "optB88-vdW": -1.06, "RPBE": -1.09}}, "rise_of_the_top_from_the_clean_face_eV": {"rev-vdW-DF2": -0.08, "r²SCAN+rVV10": 0.05, "optB88-vdW": -0.11, "RPBE": -0.02, "range": "0.16 eV, of values near zero (0.16 eV without RPBE)", "signs": "differ"}, "rates": {"about": "By transition-state theory, at kT/h over the highest in free energy of the top and the two sides, with no tunnelling, diffusion or count of equivalent paths. Where two fragments meet, a constant is per site, and is to be multiplied by both coverages. The adsorbate's atoms vibrate harmonically on a rigid slab, with imaginary modes and those under 50 cm⁻¹ raised to that, which understates the entropy of what is loosely bound. They leave out the layer's own vibrations and the entropy of its arrangements.", "°C": [200, 300, 400], "forward": {"rev-vdW-DF2_zero_point_change_to_the_top_eV": -0.09, "rev-vdW-DF2_prefactor_over_the_top_at_300_°C_per_s": "1.5e+11", "log10_rate_constant_per_s": {"rev-vdW-DF2": [7.2, 7.8, 8.3], "r²SCAN+rVV10": [6.8, 7.6, 8.1], "optB88-vdW": [6.3, 7.1, 7.7], "RPBE": [6.4, 7.2, 7.8], "range": [0.9, 0.7, 0.6], "range_without_RPBE": [0.9, 0.7, 0.6]}}, "backward": {"rev-vdW-DF2_zero_point_change_to_the_top_eV": -0.08, "rev-vdW-DF2_prefactor_over_the_top_at_300_°C_per_s": "6.1e+12", "log10_rate_constant_per_s": {"rev-vdW-DF2": [1.8, 3.7, 5.1], "r²SCAN+rVV10": [0.6, 2.7, 4.3], "optB88-vdW": [1.0, 3.1, 4.6], "RPBE": [1.4, 3.4, 4.8], "range": [1.2, 1.0, 0.8], "range_without_RPBE": [1.2, 1.0, 0.8]}}, "from_the_gas": {"about": "Of an ideal gas that is trapped at every collision, and then either leaves or takes this step, on 15 sites a nm². It assumes a free way to where the path begins, which may be a ready hole in the layer, so the real chance may be orders of magnitude lower.", "collisions_per_site_and_s_at_10_Pa": [14000.0, 13000.0, 12000.0], "log10_chance_per_collision_if_the_way_in_is_free": {"rev-vdW-DF2": [-3.7, -3.4, -3.2], "r²SCAN+rVV10": [-4.3, -3.9, -3.6], "optB88-vdW": [-3.8, -3.5, -3.2], "RPBE": [-9.4, -8.1, -7.1], "range": [5.7, 4.7, 3.9], "range_without_RPBE": [0.6, 0.5, 0.4]}}}, "in_rev-vdW-DF2": {"apart": {"SiH4*": "it lies clear of the slab", "H*": "H to 1 Si", "SiH3*": "Si to 1 Si"}, "along_the_path": {"before": {"eV_against_the_top_on_the_structures_mesh": -0.46, "parting_Si1–H2_Å": 1.49, "bonded": "it lies clear of the slab"}, "top": {"eV_against_the_top_on_the_structures_mesh": 0.0, "parting_Si1–H2_Å": 1.57, "bonded": "Si to 1 Si; H to 1 Si"}, "after": {"eV_against_the_top_on_the_structures_mesh": -0.57, "parting_Si1–H2_Å": 2.81, "bonded": "Si to 1 Si; H to 1 Si"}}, "at_the_top": {"bonds_to_the_slab_Å": {"Si1–Si(s)": [2.83], "H4–Si(s)": [1.89]}, "own_bonds_Å": {"Si1–H2": 1.57, "Si1–H3": 1.51, "Si1–H4": 1.61, "Si1–H5": 1.5}, "bader_charge_e": -0.24, "bader_charges_e": {"Si1": 2.24, "H2": -0.6, "H3": -0.64, "H4": -0.59, "H5": -0.64}, "work_function_eV": {"the_layer_alone": 4.27, "with_it": 4.37}, "wavenumbers_cm-1": "205i 73 80 232 310 407 696 809 832 898 985 1289 1505 2051 2105", "to_the_nearest_spectators_Å": ["Si1–H(l) 3.81", "Si1–H(l) 3.93", "H4–H(l) 5.23"], "structure_Å": "Si1 0.00 0.00 2.06; H2 0.81 -1.25 1.57; H3 -0.75 -0.62 3.21; H4 -1.24 0.85 1.48; H5 0.97 1.00 2.61; Si(s) 0.72 0.65 -0.60; Si(s) -1.97 1.50 -0.14; H(l) -0.79 3.72 2.33; H(l) 3.82 -0.88 2.33; H(l) -4.88 4.46 2.51"}}, "notes": ["Some of the clean face's values are from a cell of another width.", "The two faces' tops are bound in unlike ways, so their difference includes a change of path.", "In RPBE the reactant lies above the free molecule at this structure, so barriers and rates from that state mean little there."], "doubts": ["Some of these results are doubtful; see the notes after them."], "notes_on_the_results": {"doubts": ["In rev-vdW-DF2 2 of 4 starts of H* didn't stay as they were. The lowest of those bonded to a spectator, or changed or pushed off one, 0.05 eV below the given state, which may be short-lived.", "In rev-vdW-DF2 1 of 4 starts of SiH3* didn't stay as they were. The lowest of those bonded to a spectator, or changed or pushed off one, 0.07 eV below the given state, which may be short-lived."]}, "run_times": ["a search for a fragment's layers with the learned potential PET-MAD (172 atoms): 1,796 s on 16 vCPUs (AMD EPYC).", "anneals by molecular dynamics, and relaxations with a learned potential, and not DFT (148 atoms): 67 s on one shared H100.", "relaxations with a learned potential, and not DFT (148 atoms): 3 s on one shared H100.", "rev-vdW-DF2 relaxation of a slab in our DFT code, 4 runs (148 atoms): 180 to 809 s each on 16 vCPUs (AMD EPYC).", "rev-vdW-DF2 single point on a slab in our DFT code, with a search for lower electronic states, 3 runs (148 to 153 atoms): 31 to 436 s each on 16 vCPUs (AMD EPYC, Intel Xeon).", "a search for a fragment's poses with the learned potential PET-MAD (117 atoms): 406 s on 16 vCPUs (Intel Xeon).", "a search for a step's saddles with the learned potential PET-MAD, 2 runs (117 to 153 atoms): 2,740 to 2,883 s each on 16 vCPUs (AMD EPYC, Intel Xeon).", "a search for a fragment's poses among spectators with the learned potential PET-MAD (153 atoms): 1,240 s on 16 vCPUs (Intel Xeon).", "rev-vdW-DF2 search for a saddle and its ends in our DFT code, with the learned potential PET-MAD choosing the steps (153 atoms): 2,327 s on 16 vCPUs (Intel Xeon).", "r²SCAN+rVV10 single point on a slab in our DFT code, with a search for lower electronic states, 2 runs (148 to 153 atoms): 110 to 173 s each on 16 vCPUs (AMD EPYC).", "optB88-vdW single point on a slab in our DFT code, with a search for lower electronic states, 2 runs (148 to 153 atoms): 36 to 46 s each on 16 vCPUs (AMD EPYC).", "RPBE single point on a slab in our DFT code, with a search for lower electronic states, 2 runs (148 to 153 atoms): 37 to 46 s each on 16 vCPUs (AMD EPYC, Intel Xeon).", "rev-vdW-DF2 force constants of an adsorbate by finite differences in our DFT code (153 atoms): 1,632 s on 16 vCPUs (Intel Xeon)."]}